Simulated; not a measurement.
{"formula": "KNaS", "space_group": "Pnma", "property": "point defect", "of": {"defect": "Na on K's site"}, "method": {"name": "HSE06 supercell at one k-point, with the atoms held where r²SCAN left them after a search in PBEsol, and corrected for its size", "program": "VASP 6.6.1, with our DFT code for the band gap and the permittivities, and pydefect 0.10.1 for the correction"}, "notes": ["Charges from +2 to −2 were calculated, in a supercell of 48 atoms whose images lie 11.4 Å apart. There, at one mean-value k-point, away from Γ, VASP relaxed 17 defect structures with PBEsol, and then, with r²SCAN, the best at each charge that the defect held. A relaxation stops, often at its first step in the second functional, once it is predicted to gain under 4 meV more in the first or 8 meV in the second, and that gain is counted. One that runs out of steps may have up to 50 meV left. The size correction (after Kumagai and Oba) uses a static permittivity of 7.4 to 8.1 by axis.", "An electron that might trap itself beside it wasn't sought.", "The remaining notes are on the crystal's structure and ground state.", "The gap in r²SCAN is typically 20 to 30% too narrow, by our tests."], "caution": "Some of these results are doubtful; see the notes after them.", "values": {"stable_charges": null, "transition_levels": null}, "structure": {"cell": {"a": 7.783, "b": 4.632, "c": 8.297}, "sites": [["K", "4c", 0.0121, 0.25, 0.1845], ["Na", "4c", 0.146, 0.25, 0.5757], ["S", "4c", 0.282, 0.25, 0.8953]], "relaxed_in": "r²SCAN", "starting_structure": "a calculated one from the Materials Project"}, "ground_state": {"method": "r²SCAN", "program": "our DFT code", "energy_above_hull_meV_per_atom": 0, "magnetic_order": "none"}, "notes_on_the_results": {"notes": ["VASP then ran HSE06 on two of the defect's structures and on the perfect cell, with the atoms held. Those are the states that were stable in r²SCAN or might become so, and the hybrid hasn't tested any other charge. The valence-band top is the perfect cell's highest level, moved by r²SCAN's step from its k-point to the true top, and the gap of 3.6 eV is HSE06's by our DFT code.", "Its levels in HSE06 aren't settled, since the study in r²SCAN, with self-interaction taken out, traps a hole on it, and the hybrid binds it less than that study does, and by under 0.6 eV if at all, on a structure from that study.", "Counting from the valence-band top, the study from r²SCAN's energies, in the same gap, has (+1/0) at 0.38 eV. That study's energy at a charge of +1 isn't plain r²SCAN's, whose self-interaction tends to spread a carrier. The trapped hole's energy is taken from its orbital, as calculated in the same structure without that carrier. Not all of that study's levels are settled.", "These further numbers aren't settled. By HSE06's own states, at +1 and 0, (+1/0) lies 0.13 eV inside the valence band, and the charge is 0 throughout the gap."], "on_the_method": {"known_error": "This sort of defect wasn't checked systematically, but donors' levels deeper than 0.1 eV were 0.3 eV from measured ones on average, and anion vacancies' 0.5 eV."}}, "run_times": {"this_property": ["Our DFT code, r²SCAN single point (12 atoms, 45 k-points): 6 s on 4 vCPUs (Intel Xeon Platinum 8488C).", "Our DFT code, HSE06 single point (12 atoms, 16 k-points): 25 s on 16 vCPUs (Intel Xeon).", "Our DFT code, r²SCAN single point with band energies (12 atoms, 72 k-points, bands at 4 k-points): 12 s on 4 vCPUs (Intel Xeon).", "Our DFT code, r²SCAN DFPT Γ-point phonons, permittivity and Born charges with their ground state (12 atoms, 45 k-points, further k-points of its own for the field's response): 42 s on 4 vCPUs (AMD EPYC 9R45).", "pydefect, finite-size charge corrections, 20 runs: 2 to 3 s each on 4 vCPUs, summing to 47 s.", "Its runs, timed or not, include those on the perfect crystal, and the semilocal search for the defect's structures."]}}